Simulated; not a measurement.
{"formula": "AgNO2", "space_group": "Imm2", "property": "orbital make-up of the electronic states", "method": {"name": "r²SCAN+rVV10, with Löwdin's projections of the states", "program": "our DFT code", "known_error": "In our tests on 61 crystals, our DFT code and VASP agreed within 0.05 eV on a centre and 1 point on a share nine times in ten, but another choice of orbitals often changes a share by 10 to 60% of itself, and typically moves a centre by 0.1 eV, or by 0.3 for an early metal's d and 0.7 for a metal's p."}, "notes": ["Our DFT code projects the states on free atoms' orbitals, made orthogonal by Löwdin's method, and our own script averages over energy, so counts and shares are approximate.", "A shell's centre is the mean energy of the middle 80% of its filled states, over all its element's atoms, and its marks are the means around their 10% and 90% points. Its count includes its share of the bonds, so a formally empty shell has one too.", "What a shell has below the lowest energy that is counted, as in the 2s bands of N, O and F, is left out, so its count can be short.", "Energies are from the valence-band top, and states are counted down to −12 eV. A shell may have gaps between its marks, so its centre is a mean and needn't be a level. Weight in a distant band can pull a mark far out, and the centre too.", "The shares of the highest filled and the lowest empty state are means over any states that are degenerate with them. Those within 0.3 eV can differ, since a flatter band nearby can outweigh that state.", "The rest of the states lies in shells that aren't named, such as most elements' outer s, or in no orbital, as between the atoms. Most metals' empty p shells aren't projected on, so their neighbours' counts and shares take in part of that weight.", "The remaining notes are on the crystal's structure and ground state.", "r²SCAN+rVV10 puts Cu's and Ag's filled d levels too high, so such a compound's gap is typically 0.8 to 1.5 eV too narrow, and can close."], "caution": "The crystal's structure or ground state is in some doubt; see the notes after the results.", "structure": {"cell": {"a": 3.159, "b": 6.336, "c": 5.115}, "sites": [["Ag", "2a", 0, 0, 0], ["N", "2a", 0, 0, 0.4414], ["O", "4d", 0, 0.1662, 0.5738]], "relaxed_in": "r²SCAN+rVV10", "starting_structure": "a measured one from the Crystallography Open Database"}, "values": {"filled_shells": {"Ag 4d": {"electrons_per_atom": 9.9, "centre_eV": -2.34, "lower_mark_eV": -3.6, "upper_mark_eV": -1.1}, "N 2p": {"electrons_per_atom": 2.6, "centre_eV": -7.42, "lower_mark_eV": -8.8, "upper_mark_eV": -2.1}, "O 2p": {"electrons_per_atom": 4.4, "centre_eV": -4.97, "lower_mark_eV": -9.2, "upper_mark_eV": -1.2}}, "shares_within_0.3_eV_of_the_valence_band_top_percent": {"Ag 4d": 40, "O 2p": 36, "N 2p": 8, "the rest": 15}, "shares_within_0.3_eV_of_the_conduction_band_bottom_percent": {"O 2p": 44, "N 2p": 43, "Ag 4d": 4, "the rest": 9}, "shares_of_the_highest_filled_state_percent": {"Ag 4d": 43, "O 2p": 33, "N 2p": 9, "the rest": 15}, "shares_of_the_lowest_empty_state_percent": {"N 2p": 43, "O 2p": 41, "Ag 4d": 4, "the rest": 11}}, "ground_state": {"method": "r²SCAN+rVV10", "program": "our DFT code", "energy_above_hull_meV_per_atom": 103, "magnetic_order": "none"}, "notes_on_the_results": {"notes": ["The remaining notes are on the crystal's structure and ground state.", "Its volume ends 9% smaller and its cell's a ends 10% shorter than in the measured structure from which it began, which is beyond the usual error.", "The crystal's strongest bonds, judged by their lengths, formed chains before its relaxation, and now form a three-dimensional network."]}, "run_times": {"this_property": ["Our DFT code, r²SCAN+rVV10 single point with density of states (4 atoms, 9×9×9 k-mesh, 20×20×20 k-mesh for the density of states): 13 s on 16 vCPUs (AMD EPYC)."]}}